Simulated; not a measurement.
{"formula": "K3PS4", "space_group": "Pnma", "property": "phonon spectrum", "method": {"name": "harmonic phonons by finite displacements in r²SCAN+rVV10", "program": "The DFT code for the forces and phonopy 4.13 for the interpolation, with our own scripts for the force constants and sums", "known_error": "In our tests of r²SCAN on insulators without moments, the highest optical frequency at Γ, without any longitudinal shift, was typically 1.3% from the measured one (91 crystals) and the entropy at 298 K 1.2% (62), with nine in ten within about 6 and 4%, but one soft polar mode was 30% too low."}, "notes": ["The force constants are from frozen waves at 8 distinct wavevectors, on a superlattice that is at least 17 Å across.", "The LO–TO splitting is from Born charges and ε∞ found by perturbation theory with r²SCAN.", "The optical frequencies at Γ are without the shift of the longitudinal modes.", "The sums over the modes are given whether or not the crystal survives to each temperature, and leave out anharmonicity and thermal expansion.", "An instability between the calculated wavevectors could be missed, as could a weak one to a uniform strain.", "The Debye temperature is that of a Debye spectrum with the same mean frequency, and can lie far from the usual one, which rests on the sound waves.", "The dispersion's lines are in the reciprocal axes of the conventional cell, and run from Γ up to the wave that doubles the primitive cell. A point with * is interpolated, which is least sure for the lowest branches, and can make a real mode imaginary. At ζ = 0 the longitudinal modes have their shift for that direction. Only the lowest and the highest modes are listed, and … stands for the rest.", "Wavevectors q are in the reciprocal axes of the conventional cell.", "The remaining notes are on the crystal's structure and ground state.", "The gap in r²SCAN+rVV10 is typically 20 to 30% too narrow, by our tests."], "caution": "The crystal's structure or ground state is in some doubt; see the notes after the results.", "structure": {"cell": {"a": 8.944, "b": 10.445, "c": 9.019}, "sites": [["K", "4c", 0.1468, 0.25, 0.0866], ["K", "8d", 0.0478, 0.5422, 0.2969], ["P", "4c", 0.2206, 0.25, 0.5205], ["S", "4c", 0.0122, 0.25, 0.4231], ["S", "4c", 0.1995, 0.25, 0.7464], ["S", "8d", 0.1677, 0.5879, 0.9579]], "relaxed_in": "r²SCAN+rVV10", "starting_structure": "a measured one from the Crystallography Open Database"}, "values": {"has_imaginary_modes": false, "highest_frequency_cm-1": 577, "optical_frequencies_at_gamma_cm-1": [42, 46, 55, 57, 60, 61, 64, 65, 66, 73, 74, 74, 75, 79, 79, 84, 88, 90, 92, 92, 94, 94, 94, 96, 100, 104, 109, 110, 110, 111, 111, 111, 112, 116, 118, 121, 125, 126, 132, 133, 134, 134, 136, 137, 138, 138, 144, 145, 145, 146, 149, 151, 157, 164, 165, 166, 169, 205, 206, 207, 208, 210, 213, 215, 216, 266, 267, 268, 269, 270, 270, 270, 271, 271, 273, 275, 277, 421, 421, 422, 423, 533, 534, 540, 540, 545, 545, 547, 550, 556, 563, 565, 569], "highest_longitudinal_frequency_at_gamma_cm-1": 577, "frequencies_at_zone_boundary_cm-1": {"q = (0, 0, 1/2)": [34, 34, 38, 38, 51, 51, 60, 60, 63, 63, 66, 66, 69, 69, 81, 81, 83, 83, 84, 84, 89, 89, 89, 89, 94, 94, 100, 100, 104, 104, 107, 107, 115, 115, 121, 121, 124, 124, 125, 125, 130, 130, 130, 130, 135, 135, 138, 138, 139, 139, 146, 146, 150, 150, 154, 154, 166, 166, 167, 167, 205, 205, 208, 208, 212, 212, 215, 215, 266, 266, 269, 269, 271, 271, 271, 271, 271, 271, 276, 276, 421, 421, 423, 423, 531, 531, 539, 539, 547, 547, 554, 554, 566, 566, 571, 571], "q = (1/2, 0, 1/2)": [34, 34, 54, 54, 54, 54, 54, 54, 66, 66, 68, 68, 73, 73, 82, 82, 83, 83, 85, 85, 88, 88, 94, 94, 101, 101, 104, 104, 104, 104, 105, 105, 110, 110, 113, 113, 122, 122, 122, 122, 126, 126, 127, 127, 135, 135, 135, 135, 136, 136, 147, 147, 151, 151, 157, 157, 163, 163, 172, 172, 208, 208, 209, 209, 211, 211, 214, 214, 266, 266, 269, 269, 269, 269, 272, 272, 272, 272, 275, 275, 421, 421, 423, 423, 531, 531, 534, 534, 547, 547, 553, 553, 566, 566, 573, 573], "q = (0, 1/2, 0)": [37, 37, 41, 41, 53, 53, 55, 55, 57, 57, 69, 69, 71, 71, 76, 76, 80, 80, 86, 86, 86, 86, 95, 95, 97, 97, 101, 101, 107, 107, 108, 108, 109, 109, 114, 114, 117, 117, 118, 118, 127, 127, 128, 128, 137, 137, 139, 139, 141, 141, 144, 144, 155, 155, 156, 156, 165, 165, 176, 176, 206, 206, 207, 207, 212, 212, 215, 215, 267, 267, 268, 268, 269, 269, 270, 270, 274, 274, 276, 276, 422, 422, 422, 422, 534, 534, 540, 540, 545, 545, 549, 549, 566, 566, 574, 574], "q = (1/2, 0, 0)": [38, 38, 42, 42, 51, 51, 55, 55, 67, 67, 68, 68, 71, 71, 80, 80, 82, 82, 83, 83, 91, 91, 91, 91, 96, 96, 100, 100, 102, 102, 105, 105, 114, 114, 115, 115, 117, 117, 121, 121, 130, 130, 130, 130, 134, 134, 136, 136, 141, 141, 144, 144, 152, 152, 160, 160, 163, 163, 170, 170, 209, 209, 209, 209, 211, 211, 214, 214, 266, 266, 268, 268, 270, 270, 272, 272, 273, 273, 275, 275, 421, 421, 423, 423, 536, 536, 540, 540, 547, 547, 548, 548, 567, 567, 569, 569], "q = (0, 1/2, 1/2)": [41, 41, 42, 42, 51, 51, 56, 56, 61, 61, 65, 65, 73, 73, 75, 75, 86, 86, 89, 89, 93, 93, 97, 97, 97, 97, 99, 99, 104, 104, 111, 111, 112, 112, 113, 113, 115, 115, 119, 119, 127, 127, 131, 131, 133, 133, 136, 136, 145, 145, 147, 147, 148, 148, 155, 155, 169, 169, 169, 169, 206, 206, 208, 208, 213, 213, 214, 214, 268, 268, 268, 268, 269, 269, 271, 271, 273, 273, 275, 275, 422, 422, 422, 422, 532, 532, 539, 539, 544, 544, 552, 552, 565, 565, 575, 575], "q = (1/2, 1/2, 0)": [42, 42, 42, 42, 56, 56, 56, 56, 60, 60, 60, 60, 77, 77, 77, 77, 87, 87, 87, 87, 90, 90, 90, 90, 97, 97, 97, 97, 106, 106, 106, 106, 110, 110, 110, 110, 120, 120, 120, 120, 129, 129, 129, 129, 142, 142, 142, 142, 145, 145, 145, 145, 152, 152, 152, 152, 166, 166, 166, 166, 208, 208, 208, 208, 213, 213, 213, 213, 267, 267, 267, 267, 270, 270, 270, 270, 275, 275, 275, 275, 422, 422, 422, 422, 538, 538, 538, 538, 545, 545, 545, 545, 570, 570, 570, 570], "q = (1/2, 1/2, 1/2)": [45, 45, 45, 45, 54, 54, 54, 54, 66, 66, 66, 66, 72, 72, 72, 72, 84, 84, 84, 84, 92, 92, 92, 92, 102, 102, 102, 102, 110, 110, 110, 110, 114, 114, 114, 114, 119, 119, 119, 119, 130, 130, 130, 130, 137, 137, 137, 137, 143, 143, 143, 143, 149, 149, 149, 149, 166, 166, 166, 166, 208, 208, 208, 208, 213, 213, 213, 213, 268, 268, 268, 268, 270, 270, 270, 270, 274, 274, 274, 274, 422, 422, 422, 422, 533, 533, 533, 533, 546, 546, 546, 546, 572, 572, 572, 572]}, "dispersion_cm-1": {"(ζ, 0, 0)": {"ζ = 0": [0, 0, 0, 42, 46, 55, 57, 60, 61, 64, 65, 66, 73, 74, 74, 75, 79, 79, "…", 550, 563, 565, 569, 572], "ζ = 1/4*": [21, 24, 38, 41, 46, 51, 59, 61, 61, 64, 68, 68, 70, 71, 76, "…", 549, 564, 566, 568, 571], "ζ = 1/2": [38, 38, 42, 42, 51, 51, 55, 55, 67, 67, 68, 68, 71, 71, 80, 80, 82, 82, 83, 83, 91, 91, 91, 91, 96, 96, 100, 100, 102, 102, "…", 540, 540, 547, 547, 548, 548, 567, 567, 569, 569]}, "(0, ζ, 0)": {"ζ = 0": [0, 0, 0, 42, 46, 55, 57, 60, 64, 65, 66, 73, 73, 74, 74, 75, 79, "…", 556, 563, 565, 569, 577], "ζ = 1/4*": [19, 21, 31, 46, 50, 52, 55, 56, 60, 64, 67, 68, 71, 74, 75, "…", 553, 564, 565, 571, 576], "ζ = 1/2": [37, 37, 41, 41, 53, 53, 55, 55, 57, 57, 69, 69, 71, 71, 76, 76, 80, 80, 86, 86, 87, 87, 95, 95, 97, 97, 101, 101, 107, 107, "…", 540, 540, 545, 545, 549, 549, 566, 566, 574, 574]}, "(0, 0, ζ)": {"ζ = 0": [0, 0, 0, 42, 46, 55, 58, 60, 61, 64, 65, 66, 73, 74, 74, 75, 79, 79, "…", 556, 563, 565, 569, 574], "ζ = 1/4*": [20, 21, 36, 41, 43, 52, 57, 61, 63, 65, 66, 66, 67, 73, 76, 79, "…", 556, 563, 567, 568, 573], "ζ = 1/2": [34, 34, 38, 38, 51, 51, 60, 60, 63, 63, 66, 66, 69, 69, 81, 81, 83, 83, 84, 84, 89, 89, 89, 89, 94, 94, 100, 100, 104, 104, "…", 539, 539, 547, 547, 554, 554, 566, 566, 571, 571]}}, "density_of_states": {"bin_width_cm-1": 40, "percent_of_modes": [2, 15, 22, 19, 4, 8, 12, 0, 0, 0, 4, 0, 0, 8, 4]}, "mean_frequency_cm-1": 203, "mean_frequency_by_element_cm-1": {"K": 111, "P": 410, "S": 222}, "debye_temperature_of_the_mean_frequency_K": 390, "widest_gap_cm-1": 144, "branch_groups": [{"branches": 60, "range_cm-1": [0, 183], "kinetic_energy_percent": {"K": 58, "S": 37}}, {"branches": 8, "range_cm-1": [205, 216], "kinetic_energy_percent": {"S": 90}}, {"branches": 12, "range_cm-1": [266, 277], "kinetic_energy_percent": {"S": 85, "P": 14}}, {"branches": 4, "range_cm-1": [421, 423], "kinetic_energy_percent": {"S": 100}}, {"branches": 8, "range_cm-1": [531, 556], "kinetic_energy_percent": {"P": 64, "S": 36}}, {"branches": 4, "range_cm-1": [563, 577], "kinetic_energy_percent": {"P": 63, "S": 37}}], "zero_point_energy_meV_per_atom": 37.8, "vibrational_free_energy_meV_per_atom": {"50 K": 37, "100 K": 33, "200 K": 13, "298 K": -17, "600 K": -150, "1000 K": -385}, "vibrational_entropy_J_per_K_mol_atoms": {"50 K": 4.5, "100 K": 12.6, "200 K": 24.9, "298 K": 33.5, "600 K": 49.9, "1000 K": 62.4}, "isochoric_heat_capacity_J_per_K_mol_atoms": {"50 K": 8.2, "100 K": 15.0, "200 K": 20.3, "298 K": 22.4, "600 K": 24.2, "1000 K": 24.7}, "isochoric_specific_heat_at_298_K_J_per_g_K": 0.647, "mean_on_site_force_constant_N_per_m": {"K": 32, "P": 375, "S": 132}, "rms_displacement_along_one_axis_at_298_K_Å": {"K": 0.167, "P": 0.115, "S": 0.142}, "rms_displacement_along_one_axis_at_0_K_Å": {"K": 0.068, "P": 0.05, "S": 0.062}, "rms_displacement_by_axis_at_298_K_Å": {"K": {"a": 0.159, "b": 0.182, "c": 0.157}, "P": {"a": 0.112, "b": 0.121, "c": 0.112}, "S": {"a": 0.139, "b": 0.147, "c": 0.141}}}, "ground_state": {"method": "r²SCAN+rVV10", "program": "dft", "energy_above_hull_meV_per_atom": 0, "magnetic_order": "none"}, "notes_on_the_results": {"notes": ["The zone's boundary is listed only where a wave doubles the cell. The softest mode there has 59% of its kinetic energy on K and 35% on S, and moves the atoms mostly along b. K moves furthest.", "The remaining notes are on the crystal's structure and ground state.", "Learned potentials relaxed some other structures of this formula and put them higher, and DFT didn't calculate them, so one may still be lower."]}, "run_times": {"this_property": ["r²SCAN+rVV10 single point, 119 runs: from 13 s (32 atoms, 32 k-points) to 48 s (64 atoms, 16 k-points) on 16 vCPUs (AMD EPYC), summing to 67 min.", "r²SCAN DFPT permittivity and Born charges with their ground state (32 atoms, 3×3×3 k-mesh, further k-points of its own for the field's response): 31 s on 16 vCPUs (AMD EPYC).", "phonopy, phonon spectrum and thermal properties from given force constants (32 atoms): 5 s on 4 vCPUs (AMD EPYC).", "phonopy, phonon density of states from given force constants (32 atoms): 3 s on 4 vCPUs (AMD EPYC).", "phonopy, phonon dispersion from given force constants (32 atoms): 2 s on 4 vCPUs (AMD EPYC).", "Together these used 18 vCPU-hours."]}}